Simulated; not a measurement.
{"material": "amorphous Si₀.₇Zr₀.₃O₂ on Ge", "family": "amorphous insulators on silicon, germanium and other cubic channels", "design": {"channel": "Ge", "host": "Si", "guest": "Zr", "share": 0.3, "nitrogen": 0}, "what": "band alignment of amorphous Si₀.₇Zr₀.₃O₂ and Ge(001), as the mean of 10 stacks", "method": "A stack is periodic, with two abrupt interfaces on Ge(001), and has no native oxide, interlayer, hydrogen or fixed charge. The insulator has just enough extra anions to take the electrons of the faces' cut bonds. The insulator was melted and quenched between the faces by the learned potential PET-MAD, with every mass set to 25 u, under restraints that keep the channel whole, its back bonds free of anions, the anions apart and the film unpolarised. Then r²SCAN relaxed it for up to about eight steps at one k-point, with the channel's inner planes held, and lined up the two sides by the potentials at their atoms. The insulator's edges are medians over 6 cells of the glass alone, which PET-MAD quenched and r²SCAN relaxed. They are from PBE0 with 1/ε∞ of exact exchange, in one snapshot of PET-MAD's zero-point and 300 K vibrations. The channel's edges are HSE06's at r²SCAN's lattice, with the valence edge raised as spin–orbit coupling raises r²SCAN's. The code is our DFT code, but for the channel's lattice and spin–orbit shift and the glass's ε∞, which are VASP's. The optical permittivity is from r²SCAN in VASP.", "check_against_measurements": {"summary": "This method failed its check, against internal photoemission from one group on 12 channels and photoemission from seven groups on silicon. Between channels, a change in the insulator's conduction edge over the channel's valence edge was 0.68 eV off (root mean square), where 0.5 was allowed and predicting no change gives 0.70. A change of insulator was 0.69 eV off for electrons, against 0.64, and 0.87 for holes, against 0.92. Without silica, both were about twice as far off as predicting no change. Against internal photoemission, the conduction edges of insulators other than silica lay 0.5 eV too low on silicon, on average, and 0.5 eV too high on germanium. Barriers for holes were 0.7 eV too high on average, and Al₂O₃'s and HfO₂'s on silicon 0.9 to 2.3 eV too high. Nine of the alloy channels weren't compared, SiGe among them. The channel's gap, which the barrier for electrons subtracts, is unchecked, as are the density, the permittivity and the bonds.", "properties": {}}, "caveats": ["The potential feels no long-range field, and it sets where the ions near the interface end up, and so the interface's dipole. Melting eight pairs again in r²SCAN moved their mean barriers by up to 0.7 eV, and the standard errors leave that out.", "A stack has a gap if r²SCAN gives it over 0.3 eV at its one k-point. The others are averaged in, and the mean is unsound if they are the majority.", "By our own rule, a cell is partly crystallised if its cations' strongest Bragg peak is over half a perfect crystal's. Glassy ones have 0.15 to 0.4 of it, and some lie between.", "The hybrid's gaps of these glasses can miss those of real films by about 2 eV either way. Silica's is 9.9 eV against a measured 8.9 (Afanas'ev and Stesmans, 2000)."], "percent_of_stacks_with_a_gap": 90.0, "channel_gap_ev": 0.618, "values": {"electron_barrier_ev": 3.695, "hole_barrier_ev": 3.878, "insulator_gap_ev": 8.191, "density_g_cm3": 2.932, "optical_permittivity": 2.623}, "standard_errors_of_sampling": {"electron_barrier_ev": 0.201, "hole_barrier_ev": 0.179, "insulator_gap_ev": 0.126, "density_g_cm3": 0.053, "optical_permittivity": 0.034}, "standard_deviation_between_stacks_ev": 0.546, "with_the_glass_edges_from": {"r2scan": {"electron_barrier_ev": 2.421, "hole_barrier_ev": 2.016}, "hse06": {"electron_barrier_ev": 2.785, "hole_barrier_ev": 2.815}, "dielectric_dependent_pbe0_at_rest": {"electron_barrier_ev": 3.612, "hole_barrier_ev": 4.105}}, "partly_crystallised_but_counted_with_the_rest": {"stacks": "0 of 10", "cells_of_the_glass": "0 of 6"}, "definitions": "The barrier for holes is the channel's valence edge less the insulator's, and that for electrons is the insulator's conduction edge less the channel's. By our own rule, the glass's valence edge passes over one filled level for every 20 anions, which in oxides usually puts it 0.2 to 0.7 eV under the highest, and with nitrogen can put it further. Its conduction edge passes over up to as many empty levels that are spread over fewer than ten atoms.", "run_times": ["r²SCAN and HSE06 on the channel's crystal in our DFT code (8 atoms): 44 s on 16 vCPUs (Intel Xeon).", "melt, quench and vibrations of the glass with PET-MAD, 6 runs (111 atoms): 1,100 to 2,789 s each on 4 vCPUs (AMD EPYC, Intel Xeon).", "r²SCAN relaxation of the glass in our DFT code, 6 runs (111 atoms): 137 to 367 s each on 16 vCPUs (AMD EPYC, Intel Xeon).", "levels of the glass in our DFT code, once with HSE06 and twice with dielectric-dependent PBE0, 6 runs (111 atoms): 236 to 490 s each on 16 vCPUs (AMD EPYC, Intel Xeon).", "melt and quench of the insulator on the channel with PET-MAD, 10 runs (236 atoms): 626 to 1,889 s each on 16 vCPUs (AMD EPYC, Intel Xeon).", "r²SCAN relaxation of the stack in our DFT code, 10 runs (236 atoms): 250 to 776 s each on 16 vCPUs (AMD EPYC, Intel Xeon)."]}